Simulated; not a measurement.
{"formula": "CaPaNb2O8", "space_group": "I-4", "property": "effective masses", "method": {"name": "r²SCAN without spin–orbit coupling or phonons, as the bare bands' conductivity masses, averaged over each edge's carriers at 300 K", "program": "The DFT code and BoltzTraP2 26.3.1"}, "notes": ["A carrier's mass is the harmonic mean over directions.", "The distance to the next band is the least at one k-point, among the states within 0.1 eV of the edge.", "The moments are held in their order, which a real crystal may have lost at 300 K. Another order, even of nearly the same energy, can halve or double a heavy mass.", "Values are capped at 50 mₑ. A heavier mass is only rough, and the interpolation's noise can make it far too light.", "In reality an actinide's 5f bands are much changed by spin–orbit coupling and by correlation, which are left out, so the figures for any edge that is made of them are only a rough guide.", "The remaining notes are on the crystal's structure and ground state.", "Few compounds of Pa have been made, so a missing competing phase is likelier than usual.", "A partly filled 5f shell has several states in r²SCAN, and a calculation can end in one that is up to 0.1 eV per atom above the lowest, with another gap and another ranking of the magnetic orders.", "r²SCAN puts the filled 5f levels of protactinium too high and the empty ones too low, so the real gap may be much wider than r²SCAN's, as it was by 1.5 to 2 eV in our tests of three dioxides.", "The ground state's two gaps alone don't show whether spin–orbit coupling has inverted the bands.", "With spin–orbit coupling a gap in r²SCAN is usually too narrow, unless the bands are inverted, so it needn't be nearer the real one than the gap without.", "r²SCAN can choose the wrong magnetic order, or give one to a crystal that really has none."], "caution": "Some of these results are doubtful; see the notes after them.", "structure": {"cell": {"a": 5.269, "c": 11.143}, "sites": [["Ca", "2a", 0, 0, 0], ["Pa", "2c", 0, 0.5, 0.25], ["Nb", "2b", 0, 0, 0.5], ["Nb", "2d", 0, 0.5, 0.75], ["O", "8g", 0.1712, 0.2445, 0.4086], ["O", "8g", 0.179, 0.747, 0.8366]], "relaxed_in": "r²SCAN", "starting_structure": "a calculated one from the Alexandria database"}, "values": {"electron_mass_mₑ": 8.0, "electron_masses_by_direction_mₑ": {"in the ab plane": 5.7, "along c": 48}, "electron_density_of_states_mass_mₑ": 11, "effective_density_of_conduction_states_at_300_K_per_cm3": 9.7e+20, "distance_to_the_next_conduction_band_of_its_spin_eV": 0.02, "hole_mass_mₑ": 27, "hole_masses_by_direction_mₑ": {"in the ab plane": 19, "along c": "over 50"}, "hole_density_of_states_mass_mₑ": 16, "effective_density_of_valence_states_at_300_K_per_cm3": 1.6e+21, "distance_to_the_next_valence_band_of_its_spin_eV": "over 3"}, "ground_state": {"method": "r²SCAN", "program": "dft", "energy_above_hull_meV_per_atom": 41, "magnetic_order": "antiferromagnetic"}, "notes_on_the_results": {"notes": ["Holes: 18.7 mₑ in the ab plane and 330 along c, with a harmonic mean of 27.3. Their density-of-states mass, with all bands and valleys, is 16.0 mₑ. At the edge's own wavevector, the next band of its spin lies 3.85 eV lower. Among the states within 0.1 eV of the edge, that vertical distance falls to about 3.68 eV.", "The gap of these bands, 0.49 eV, is well under HSE06's, 2.00, so their edges may be other states than the real ones, or have other shapes.", "The magnetic cell is twice as large as the crystal's primitive cell. That folds the bands, so the next band can be the same one, brought from another wavevector.", "The remaining notes are on the crystal's structure and ground state.", "The ground state's moments on protactinium are the spins alone, without the orbital moments that spin–orbit coupling brings. The real moments on protactinium, and their order, may be quite different, or they may vanish."], "on_the_method": {"known_error": "We have no test on magnets or on bands as narrow as its electrons' and holes', whose masses depend strongly on the functional, and whose real carriers often hop as small polarons."}}, "run_times": {"this_property": ["r²SCAN single point with band energies, 5 runs (24 atoms, 128 k-points, spin-polarised): from 53 s (bands at 14 k-points) to 4.4 min (bands at 320 k-points) on 16 vCPUs (Intel Xeon), summing to 12 min.", "BoltzTraP2, band interpolation and Boltzmann transport (24 atoms, 12 bands, 331 irreducible k-points): 5 s on 4 vCPUs (AMD EPYC).", "Together these used 3.1 vCPU-hours."]}}